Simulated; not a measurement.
{"material": "amorphous Pr₀.₆Zr₀.₄O₁.₀₃N₀.₄₄ on 4H-SiC", "family": "amorphous insulators on GaN and silicon carbide", "design": {"channel": "4H-SiC", "host": "Pr", "guest": "Zr", "share": 0.4, "nitrogen": 0.3}, "what": "one periodic stack of amorphous Pr₀.₆Zr₀.₄O₁.₀₃N₀.₄₄ and 4H-SiC(0001), with two interfaces", "formula": "Pr22Zr15C120H24N20O45Si120", "method": "Quenched from the melt with the learned potential PET-MAD, and partly relaxed in r²SCAN (our DFT code) with the channel's inner planes held. The barriers use this stack's line-up, HSE06 edges for the channel, and dielectric-dependent PBE0 edges for the vibrating glass. The channel is two mirrored halves, whose backs are capped with hydrogen and face each other across a gap.", "check_against_measurements": {"summary": "Barriers for holes were compared with 18 photoemission values from three groups, mostly of simple oxides on GaN. A change of insulator within one group's values was 0.63 eV off, against 1.03 eV for predicting no change, but among the metal oxides alone it was hardly better than predicting no change. Barriers for electrons failed the same check (1.6 eV off, no better than no change), and oxynitrides, the interface's own dipole and the other properties are unchecked.", "properties": {"barrier for holes": {"bar": "missed, with an error in a change of 0.63 eV, where 0.5 was allowed and predicting no change gives 1.03", "least_change_taken_as_resolved": "0.65 eV"}}, "failed": {"barrier for electrons": "an error in a change of 1.63 eV, against a bar of 0.50 and 1.60 for predicting no change"}}, "known_limit": "Against 12 measured cases on GaN and SiC, ten of this method's conduction edges were within about 0.8 eV, as often high as low. MgO's was about 3 eV too low, and that of an oxide of Al and Ti 1.5 eV too high. So a change in the barrier for electrons between insulators was no better than predicting none. Where our DFT code holds a lanthanide's 4f shell in the core, it uses pslibrary's PAW files with an added f projector. That projector was set by agreement with VASP, so a repeat in VASP isn't wholly independent.", "caveats": ["The learned potential treated Pr as La. DFT has Pr with its 4f shell in the core, so the edges leave out any 4f levels.", "By our own rule, a cell is partly crystallised if its cations' strongest Bragg peak is over half a perfect crystal's. Glassy ones have 0.15 to 0.4 of it, and some lie between.", "The hybrid's gaps of these glasses can miss those of real films by about 2 eV either way. Silica's is 9.9 eV against a measured 8.9 (Afanas'ev and Stesmans, 2000), and MgO's barriers on GaN are 2.3 eV for holes and 0.1 for electrons, against a measured 1.2 and 2.8 (Supardan and colleagues, 2019)."], "quench_ps": 13.8, "partly_crystallised": false, "strongest_bragg_peak_of_the_cations": 0.251, "barriers_ev": {"electrons": 0.071, "holes": 0.514}, "r2scan_gap_at_one_k_point_ev": 1.253, "largest_force_left_ev_angstrom": 0.281, "structure_from_learned_potential": {"lattice_angstrom": [[9.228, 5.328, 0.0], [-9.228, 5.328, 0.0], [0.0, 0.0, 46.011]], "sites_fractional": [["Si", 0.9971, 0.4997, 0.5977], ["Si", 0.1719, 0.837, 0.5959], ["Si", 0.9997, 0.9988, 0.5954], ["Si", 0.1628, 0.336, 0.5961], ["Si", 0.3341, 0.6718, 0.5963], ["Si", 0.334, 0.1708, 0.5953], ["Si", 0.503, 0.5048, 0.5965], ["Si", 0.6701, 0.8346, 0.597], ["Si", 0.5031, 0.0051, 0.5919], ["Si", 0.6664, 0.3343, 0.5948], ["Si", 0.8344, 0.6688, 0.5951], ["Si", 0.8271, 0.1616, 0.598], ["C", 0.1659, 0.6668, 0.5827], ["C", 0.3346, 0.0044, 0.5814], ["C", 0.1664, 0.1692, 0.5821], ["C", 0.3334, 0.5034, 0.5827], ["C", 0.5024, 0.8354, 0.5825], ["C", 0.5, 0.3361, 0.5819], ["C", 0.668, 0.6691, 0.5816], ["C", 0.8335, 0.9996, 0.5823], ["C", 0.668, 0.1697, 0.5808], ["C", 0.8337, 0.5013, 0.5821], ["C", 0.0032, 0.8342, 0.5819], ["C", 0.9953, 0.3325, 0.583], ["Si", 0.1659, 0.6658, 0.5414], ["Si", 0.3335, 0.0008, 0.5404], ["Si", 0.1665, 0.1674, 0.5411], ["Si", 0.3332, 0.5006, 0.5414], ["Si", 0.5007, 0.8336, 0.5409], ["Si", 0.4998, 0.334, 0.541], ["Si", 0.6669, 0.6672, 0.541], ["Si", 0.8334, 0.9999, 0.5414], ["Si", 0.6673, 0.1673, 0.5404], ["Si", 0.8337, 0.5002, 0.5411], ["Si", 0.0004, 0.8333, 0.541], ["Si", 0.9988, 0.3331, 0.5417], ["C", 0.1667, 0.5, 0.5273], ["C", 0.3333, 0.8333, 0.5273], ["C", 0.1667, 1.0, 0.5273], ["C", 0.3333, 0.3333, 0.5273], ["C", 0.5, 0.6667, 0.5273], ["C", 0.5, 0.1667, 0.5273], ["C", 0.6667, 0.5, 0.5273], ["C", 0.8333, 0.8333, 0.5273], ["C", 0.6667, 1.0, 0.5273], ["C", 0.8333, 0.3333, 0.5273], ["C", 0.0, 0.6667, 0.5273], ["C", 0.0, 0.1667, 0.5273], ["Si", 0.1667, 0.5, 0.4862], ["Si", 0.3333, 0.8333, 0.4862], ["Si", 0.1667, 1.0, 0.4862], ["Si", 0.3333, 0.3333, 0.4862], ["Si", 0.5, 0.6667, 0.4862], ["Si", 0.5, 0.1667, 0.4862], ["Si", 0.6667, 0.5, 0.4862], ["Si", 0.8333, 0.8333, 0.4862], ["Si", 0.6667, 1.0, 0.4862], ["Si", 0.8333, 0.3333, 0.4862], ["Si", 0.0, 0.6667, 0.4862], ["Si", 0.0, 0.1667, 0.4862], ["C", 0.1667, 0.6667, 0.4724], ["C", 0.3333, 0.0, 0.4724], ["C", 0.1667, 0.1667, 0.4724], ["C", 0.3333, 0.5, 0.4724], ["C", 0.5, 0.8333, 0.4724], ["C", 0.5, 0.3333, 0.4724], ["C", 0.6667, 0.6667, 0.4724], ["C", 0.8333, 0.0, 0.4724], ["C", 0.6667, 0.1667, 0.4724], ["C", 0.8333, 0.5, 0.4724], ["C", 0.0, 0.8333, 0.4724], ["C", 0.0, 0.3333, 0.4724], ["Si", 0.1667, 0.6667, 0.4314], ["Si", 0.3333, 0.0, 0.4314], ["Si", 0.1667, 0.1667, 0.4314], ["Si", 0.3333, 0.5, 0.4314], ["Si", 0.5, 0.8333, 0.4314], ["Si", 0.5, 0.3333, 0.4314], ["Si", 0.6667, 0.6667, 0.4314], ["Si", 0.8333, 0.0, 0.4314], ["Si", 0.6667, 0.1667, 0.4314], ["Si", 0.8333, 0.5, 0.4314], ["Si", 0.0, 0.8333, 0.4314], ["Si", 0.0, 0.3333, 0.4314], ["C", 1.0, 0.5, 0.4179], ["C", 0.1667, 0.8333, 0.4179], ["C", 0.0, 0.0, 0.4179], ["C", 0.1667, 0.3333, 0.4179], ["C", 0.3333, 0.6667, 0.4179], ["C", 0.3333, 0.1667, 0.4179], ["C", 0.5, 0.5, 0.4179], ["C", 0.6667, 0.8333, 0.4179], ["C", 0.5, 1.0, 0.4179], ["C", 0.6667, 0.3333, 0.4179], ["C", 0.8333, 0.6667, 0.4179], ["C", 0.8333, 0.1667, 0.4179], ["Si", 1.0, 0.5, 0.3767], ["Si", 0.1667, 0.8333, 0.3767], ["Si", 0.0, 0.0, 0.3767], ["Si", 0.1667, 0.3333, 0.3767], ["Si", 0.3333, 0.6667, 0.3767], ["Si", 0.3333, 0.1667, 0.3767], ["Si", 0.5, 0.5, 0.3767], ["Si", 0.6667, 0.8333, 0.3767], ["Si", 0.5, 1.0, 0.3767], ["Si", 0.6667, 0.3333, 0.3767], ["Si", 0.8333, 0.6667, 0.3767], ["Si", 0.8333, 0.1667, 0.3767], ["C", 0.1667, 0.6667, 0.363], ["C", 0.3333, 0.0, 0.363], ["C", 0.1667, 0.1667, 0.363], ["C", 0.3333, 0.5, 0.363], ["C", 0.5, 0.8333, 0.363], ["C", 0.5, 0.3333, 0.363], ["C", 0.6667, 0.6667, 0.363], ["C", 0.8333, 0.0, 0.363], ["C", 0.6667, 0.1667, 0.363], ["C", 0.8333, 0.5, 0.363], ["C", 0.0, 0.8333, 0.363], ["C", 0.0, 0.3333, 0.363], ["H", 0.1667, 0.6667, 0.3397], ["H", 0.3333, 0.0, 0.3397], ["H", 0.1667, 0.1667, 0.3397], ["H", 0.3333, 0.5, 0.3397], ["H", 0.5, 0.8333, 0.3397], ["H", 0.5, 0.3333, 0.3397], ["H", 0.6667, 0.6667, 0.3397], ["H", 0.8333, 0.0, 0.3397], ["H", 0.6667, 0.1667, 0.3397], ["H", 0.8333, 0.5, 0.3397], ["H", 0.0, 0.8333, 0.3397], ["H", 0.0, 0.3333, 0.3397], ["Si", 0.9979, 0.5038, 0.9992], ["Si", 0.1642, 0.8316, 0.0049], ["Si", 0.0046, 0.0038, 0.9972], ["Si", 0.1686, 0.3389, 0.9973], ["Si", 0.3367, 0.6692, 0.0013], ["Si", 0.3355, 0.1727, 0.9999], ["Si", 0.5032, 0.5052, 0.9999], ["Si", 0.6692, 0.8369, 0.9999], ["Si", 0.4961, 0.9981, 0.9986], ["Si", 0.6665, 0.3365, 0.0015], ["Si", 0.8305, 0.6696, 0.0006], ["Si", 0.8322, 0.1677, 0.9968], ["C", 0.1668, 0.6655, 0.0145], ["C", 0.3325, 0.0031, 0.0137], ["C", 0.1676, 0.1713, 0.0122], ["C", 0.3337, 0.5006, 0.0135], ["C", 0.5015, 0.8366, 0.0139], ["C", 0.5004, 0.3366, 0.014], ["C", 0.6669, 0.67, 0.0143], ["C", 0.8378, 0.0045, 0.0121], ["C", 0.6653, 0.1667, 0.0127], ["C", 0.8332, 0.5035, 0.0141], ["C", 0.9978, 0.8359, 0.0137], ["C", 0.9999, 0.3358, 0.0115], ["Si", 0.1665, 0.666, 0.0554], ["Si", 0.3335, 0.0007, 0.055], ["Si", 0.1663, 0.1679, 0.0539], ["Si", 0.3331, 0.4995, 0.0545], ["Si", 0.5007, 0.8343, 0.0547], ["Si", 0.4998, 0.3338, 0.0549], ["Si", 0.6664, 0.6671, 0.0549], ["Si", 0.8347, 0.0014, 0.0538], ["Si", 0.6667, 0.1661, 0.0541], ["Si", 0.8333, 0.5003, 0.0549], ["Si", 0.9994, 0.8342, 0.055], ["Si", 0.9998, 0.3332, 0.0536], ["C", 0.1667, 0.5, 0.0683], ["C", 0.3333, 0.8333, 0.0683], ["C", 0.1667, 1.0, 0.0683], ["C", 0.3333, 0.3333, 0.0683], ["C", 0.5, 0.6667, 0.0683], ["C", 0.5, 0.1667, 0.0683], ["C", 0.6667, 0.5, 0.0683], ["C", 0.8333, 0.8333, 0.0683], ["C", 0.6667, 1.0, 0.0683], ["C", 0.8333, 0.3333, 0.0683], ["C", 0.0, 0.6667, 0.0683], ["C", 0.0, 0.1667, 0.0683], ["Si", 0.1667, 0.5, 0.1094], ["Si", 0.3333, 0.8333, 0.1094], ["Si", 0.1667, 1.0, 0.1094], ["Si", 0.3333, 0.3333, 0.1094], ["Si", 0.5, 0.6667, 0.1094], ["Si", 0.5, 0.1667, 0.1094], ["Si", 0.6667, 0.5, 0.1094], ["Si", 0.8333, 0.8333, 0.1094], ["Si", 0.6667, 1.0, 0.1094], ["Si", 0.8333, 0.3333, 0.1094], ["Si", 0.0, 0.6667, 0.1094], ["Si", 0.0, 0.1667, 0.1094], ["C", 0.1667, 0.6667, 0.1232], ["C", 0.3333, 0.0, 0.1232], ["C", 0.1667, 0.1667, 0.1232], ["C", 0.3333, 0.5, 0.1232], ["C", 0.5, 0.8333, 0.1232], ["C", 0.5, 0.3333, 0.1232], ["C", 0.6667, 0.6667, 0.1232], ["C", 0.8333, 0.0, 0.1232], ["C", 0.6667, 0.1667, 0.1232], ["C", 0.8333, 0.5, 0.1232], ["C", 0.0, 0.8333, 0.1232], ["C", 0.0, 0.3333, 0.1232], ["Si", 0.1667, 0.6667, 0.1642], ["Si", 0.3333, 0.0, 0.1642], ["Si", 0.1667, 0.1667, 0.1642], ["Si", 0.3333, 0.5, 0.1642], ["Si", 0.5, 0.8333, 0.1642], ["Si", 0.5, 0.3333, 0.1642], ["Si", 0.6667, 0.6667, 0.1642], ["Si", 0.8333, 0.0, 0.1642], ["Si", 0.6667, 0.1667, 0.1642], ["Si", 0.8333, 0.5, 0.1642], ["Si", 0.0, 0.8333, 0.1642], ["Si", 0.0, 0.3333, 0.1642], ["C", 1.0, 0.5, 0.1777], ["C", 0.1667, 0.8333, 0.1777], ["C", 0.0, 0.0, 0.1777], ["C", 0.1667, 0.3333, 0.1777], ["C", 0.3333, 0.6667, 0.1777], ["C", 0.3333, 0.1667, 0.1777], ["C", 0.5, 0.5, 0.1777], ["C", 0.6667, 0.8333, 0.1777], ["C", 0.5, 1.0, 0.1777], ["C", 0.6667, 0.3333, 0.1777], ["C", 0.8333, 0.6667, 0.1777], ["C", 0.8333, 0.1667, 0.1777], ["Si", 1.0, 0.5, 0.2189], ["Si", 0.1667, 0.8333, 0.2189], ["Si", 0.0, 0.0, 0.2189], ["Si", 0.1667, 0.3333, 0.2189], ["Si", 0.3333, 0.6667, 0.2189], ["Si", 0.3333, 0.1667, 0.2189], ["Si", 0.5, 0.5, 0.2189], ["Si", 0.6667, 0.8333, 0.2189], ["Si", 0.5, 1.0, 0.2189], ["Si", 0.6667, 0.3333, 0.2189], ["Si", 0.8333, 0.6667, 0.2189], ["Si", 0.8333, 0.1667, 0.2189], ["C", 0.1667, 0.6667, 0.2326], ["C", 0.3333, 0.0, 0.2326], ["C", 0.1667, 0.1667, 0.2326], ["C", 0.3333, 0.5, 0.2326], ["C", 0.5, 0.8333, 0.2326], ["C", 0.5, 0.3333, 0.2326], ["C", 0.6667, 0.6667, 0.2326], ["C", 0.8333, 0.0, 0.2326], ["C", 0.6667, 0.1667, 0.2326], ["C", 0.8333, 0.5, 0.2326], ["C", 0.0, 0.8333, 0.2326], ["C", 0.0, 0.3333, 0.2326], ["H", 0.1667, 0.6667, 0.2559], ["H", 0.3333, 0.0, 0.2559], ["H", 0.1667, 0.1667, 0.2559], ["H", 0.3333, 0.5, 0.2559], ["H", 0.5, 0.8333, 0.2559], ["H", 0.5, 0.3333, 0.2559], ["H", 0.6667, 0.6667, 0.2559], ["H", 0.8333, 0.0, 0.2559], ["H", 0.6667, 0.1667, 0.2559], ["H", 0.8333, 0.5, 0.2559], ["H", 0.0, 0.8333, 0.2559], ["H", 0.0, 0.3333, 0.2559], ["O", 0.0801, 0.9068, 0.8436], ["Pr", 0.2725, 0.4975, 0.8664], ["Pr", 0.1863, 0.9801, 0.7906], ["O", 0.3399, 0.1744, 0.9642], ["O", 0.0757, 0.1064, 0.694], ["O", 0.6689, 0.8236, 0.6323], ["Pr", 0.2739, 0.3721, 0.7826], ["O", 0.4173, 0.3667, 0.742], ["O", 0.6939, 0.3422, 0.9109], ["Zr", 0.8376, 0.528, 0.9396], ["N", 0.0455, 0.19, 0.8683], ["O", 0.9869, 0.502, 0.6334], ["O", 0.8168, 0.154, 0.718], ["O", 0.6098, 0.667, 0.8623], ["Pr", 0.6451, 0.9214, 0.8598], ["O", 0.0248, 0.0033, 0.9617], ["O", 0.8714, 0.7802, 0.6894], ["Zr", 0.4042, 0.5278, 0.7182], ["Zr", 0.8952, 0.7295, 0.7323], ["N", 0.3687, 0.6129, 0.7547], ["Pr", 0.3368, 0.7298, 0.8041], ["O", 0.1723, 0.1716, 0.8146], ["Pr", 0.9148, 0.5413, 0.8029], ["Zr", 0.574, 0.1332, 0.8052], ["N", 0.7598, 0.5897, 0.7665], ["O", 0.6692, 0.3453, 0.9655], ["N", 0.7744, 0.5344, 0.8444], ["O", 0.1484, 0.7427, 0.7837], ["Pr", 0.9642, 0.3671, 0.7452], ["Zr", 0.6495, 0.1638, 0.9417], ["O", 0.4918, 0.9057, 0.7131], ["O", 0.6839, 0.5001, 0.6804], ["O", 0.0656, 0.4254, 0.7934], ["O", 0.9316, 0.6371, 0.903], ["O", 0.7935, 0.9136, 0.8217], ["O", 0.0922, 0.5757, 0.8466], ["N", 0.7378, 0.2784, 0.7689], ["O", 0.3348, 0.6669, 0.9662], ["N", 0.3413, 0.3412, 0.6811], ["O", 0.5898, 0.0416, 0.9033], ["Pr", 0.3017, 0.1121, 0.7153], ["Pr", 0.2098, 0.8098, 0.8688], ["O", 0.0523, 0.4073, 0.9044], ["Pr", 0.5098, 0.1779, 0.8747], ["O", 0.5206, 0.1669, 0.6812], ["Pr", 0.9356, 0.1658, 0.8143], ["Zr", 0.154, 0.1692, 0.6541], ["O", 0.2442, 0.8794, 0.6899], ["O", 0.8288, 0.671, 0.965], ["Zr", 0.1891, 0.134, 0.8586], ["Zr", 0.5566, 0.4792, 0.8383], ["N", 0.999, 0.5226, 0.9619], ["Pr", 0.0261, 0.7072, 0.6648], ["Pr", 0.4483, 0.9296, 0.6638], ["N", 0.5095, 0.5109, 0.6337], ["Zr", 0.6968, 0.6905, 0.6612], ["N", 0.269, 0.0473, 0.8954], ["Pr", 0.2337, 0.9392, 0.942], ["Pr", 0.8508, 0.7622, 0.8701], ["O", 0.7771, 0.914, 0.8999], ["Pr", 0.8179, 0.2959, 0.665], ["Zr", 0.5167, 0.3412, 0.6603], ["Pr", 0.6591, 0.7624, 0.7829], ["O", 0.3418, 0.6833, 0.6321], ["O", 0.6695, 0.8342, 0.965], ["N", 0.7186, 0.1813, 0.8391], ["O", 0.0103, 0.9978, 0.6306], ["O", 0.1762, 0.3507, 0.9607], ["N", 0.3995, 0.337, 0.8672], ["N", 0.4411, 0.1047, 0.7545], ["Pr", 0.5222, 0.8005, 0.9298], ["O", 0.998, 0.6131, 0.7189], ["O", 0.3822, 0.9966, 0.8278], ["Zr", 0.6057, 0.0582, 0.7436], ["O", 0.4282, 0.5566, 0.8158], ["O", 0.5084, 0.5067, 0.9647], ["N", 0.0687, 0.9245, 0.743], ["O", 0.7749, 0.8495, 0.741], ["Zr", 0.9446, 0.0459, 0.7291], ["Zr", 0.1693, 0.5417, 0.9361], ["N", 0.8221, 0.1643, 0.9591], ["N", 0.5734, 0.9494, 0.7829], ["O", 0.6607, 0.3283, 0.63], ["O", 0.3532, 0.5458, 0.9133], ["N", 0.526, 0.3193, 0.8042], ["N", 0.1605, 0.3403, 0.6337], ["O", 0.3939, 0.7584, 0.8558], ["O", 0.246, 0.7433, 0.9171], ["O", 0.3319, 0.1727, 0.6314], ["Pr", 0.2531, 0.7473, 0.7308], ["O", 0.2416, 0.5421, 0.6967], ["Zr", 0.3302, 0.5107, 0.6559], ["Zr", 0.5958, 0.3642, 0.7633], ["Pr", 0.8823, 0.4091, 0.8721], ["N", 0.0359, 0.1938, 0.76], ["O", 0.524, 0.6628, 0.6855], ["O", 0.8379, 0.6767, 0.6306], ["Pr", 0.956, 0.115, 0.9238], ["Pr", 0.3852, 0.357, 0.93], ["N", 0.4778, 0.9918, 0.9614], ["O", 0.1962, 0.8487, 0.6308], ["N", 0.7959, 0.1459, 0.634]]}, "structure_after_r2scan": {"lattice_angstrom": [[9.228, 5.328, 0.0], [-9.228, 5.328, 0.0], [0.0, 0.0, 46.011]], "sites_fractional": [["Si", 0.9945, 0.4961, 0.5983], ["Si", 0.1691, 0.8333, 0.5964], ["Si", 0.9985, 0.9968, 0.5955], ["Si", 0.1609, 0.333, 0.5969], ["Si", 0.331, 0.6674, 0.5973], ["Si", 0.3332, 0.1686, 0.5952], ["Si", 0.5021, 0.502, 0.597], ["Si", 0.6699, 0.8312, 0.5978], ["Si", 0.5037, 0.0036, 0.588], ["Si", 0.6649, 0.3341, 0.5943], ["Si", 0.8351, 0.6674, 0.5954], ["Si", 0.8189, 0.1539, 0.5983], ["C", 0.1642, 0.6637, 0.5833], ["C", 0.3341, 0.0012, 0.5819], ["C", 0.1655, 0.167, 0.5822], ["C", 0.3324, 0.5013, 0.5833], ["C", 0.501, 0.833, 0.5834], ["C", 0.4984, 0.3342, 0.5818], ["C", 0.6674, 0.6667, 0.5821], ["C", 0.8315, 0.9967, 0.5825], ["C", 0.6669, 0.1698, 0.5801], ["C", 0.8331, 0.5, 0.5822], ["C", 0.0025, 0.8329, 0.5819], ["C", 0.9919, 0.3283, 0.584], ["Si", 0.1651, 0.6647, 0.5418], ["Si", 0.3331, 0.0004, 0.5401], ["Si", 0.1664, 0.1674, 0.5412], ["Si", 0.3327, 0.5, 0.5418], ["Si", 0.5004, 0.8326, 0.5407], ["Si", 0.4995, 0.3342, 0.541], ["Si", 0.6672, 0.6668, 0.5413], ["Si", 0.8333, 0.9993, 0.5416], ["Si", 0.6675, 0.168, 0.5397], ["Si", 0.8338, 0.5003, 0.5412], ["Si", 0.0, 0.8327, 0.5412], ["Si", 0.9981, 0.332, 0.5422], ["C", 0.1667, 0.5, 0.5273], ["C", 0.3333, 0.8333, 0.5273], ["C", 0.1667, 1.0, 0.5273], ["C", 0.3333, 0.3333, 0.5273], ["C", 0.5, 0.6667, 0.5273], ["C", 0.5, 0.1667, 0.5273], ["C", 0.6667, 0.5, 0.5273], ["C", 0.8333, 0.8333, 0.5273], ["C", 0.6667, 1.0, 0.5273], ["C", 0.8333, 0.3333, 0.5273], ["C", 0.0, 0.6667, 0.5273], ["C", 0.0, 0.1667, 0.5273], ["Si", 0.1667, 0.5, 0.4862], ["Si", 0.3333, 0.8333, 0.4862], ["Si", 0.1667, 1.0, 0.4862], ["Si", 0.3333, 0.3333, 0.4862], ["Si", 0.5, 0.6667, 0.4862], ["Si", 0.5, 0.1667, 0.4862], ["Si", 0.6667, 0.5, 0.4862], ["Si", 0.8333, 0.8333, 0.4862], ["Si", 0.6667, 1.0, 0.4862], ["Si", 0.8333, 0.3333, 0.4862], ["Si", 0.0, 0.6667, 0.4862], ["Si", 0.0, 0.1667, 0.4862], ["C", 0.1667, 0.6667, 0.4724], ["C", 0.3333, 0.0, 0.4724], ["C", 0.1667, 0.1667, 0.4724], ["C", 0.3333, 0.5, 0.4724], ["C", 0.5, 0.8333, 0.4724], ["C", 0.5, 0.3333, 0.4724], ["C", 0.6667, 0.6667, 0.4724], ["C", 0.8333, 0.0, 0.4724], ["C", 0.6667, 0.1667, 0.4724], ["C", 0.8333, 0.5, 0.4724], ["C", 0.0, 0.8333, 0.4724], ["C", 0.0, 0.3333, 0.4724], ["Si", 0.1667, 0.6667, 0.4314], ["Si", 0.3333, 0.0, 0.4314], ["Si", 0.1667, 0.1667, 0.4314], ["Si", 0.3333, 0.5, 0.4314], ["Si", 0.5, 0.8333, 0.4314], ["Si", 0.5, 0.3333, 0.4314], ["Si", 0.6667, 0.6667, 0.4314], ["Si", 0.8333, 0.0, 0.4314], ["Si", 0.6667, 0.1667, 0.4314], ["Si", 0.8333, 0.5, 0.4314], ["Si", 0.0, 0.8333, 0.4314], ["Si", 0.0, 0.3333, 0.4314], ["C", 1.0, 0.5, 0.4179], ["C", 0.1667, 0.8333, 0.4179], ["C", 0.0, 0.0, 0.4179], ["C", 0.1667, 0.3333, 0.4179], ["C", 0.3333, 0.6667, 0.4179], ["C", 0.3333, 0.1667, 0.4179], ["C", 0.5, 0.5, 0.4179], ["C", 0.6667, 0.8333, 0.4179], ["C", 0.5, 1.0, 0.4179], ["C", 0.6667, 0.3333, 0.4179], ["C", 0.8333, 0.6667, 0.4179], ["C", 0.8333, 0.1667, 0.4179], ["Si", 1.0, 0.5, 0.3767], ["Si", 0.1667, 0.8333, 0.3767], ["Si", 0.0, 0.0, 0.3767], ["Si", 0.1667, 0.3333, 0.3767], ["Si", 0.3333, 0.6667, 0.3767], ["Si", 0.3333, 0.1667, 0.3767], ["Si", 0.5, 0.5, 0.3767], ["Si", 0.6667, 0.8333, 0.3767], ["Si", 0.5, 1.0, 0.3767], ["Si", 0.6667, 0.3333, 0.3767], ["Si", 0.8333, 0.6667, 0.3767], ["Si", 0.8333, 0.1667, 0.3767], ["C", 0.1667, 0.6667, 0.363], ["C", 0.3333, 0.0, 0.363], ["C", 0.1667, 0.1667, 0.363], ["C", 0.3333, 0.5, 0.363], ["C", 0.5, 0.8333, 0.363], ["C", 0.5, 0.3333, 0.363], ["C", 0.6667, 0.6667, 0.363], ["C", 0.8333, 0.0, 0.363], ["C", 0.6667, 0.1667, 0.363], ["C", 0.8333, 0.5, 0.363], ["C", 0.0, 0.8333, 0.363], ["C", 0.0, 0.3333, 0.363], ["H", 0.1667, 0.6667, 0.3397], ["H", 0.3333, 0.0, 0.3397], ["H", 0.1667, 0.1667, 0.3397], ["H", 0.3333, 0.5, 0.3397], ["H", 0.5, 0.8333, 0.3397], ["H", 0.5, 0.3333, 0.3397], ["H", 0.6667, 0.6667, 0.3397], ["H", 0.8333, 0.0, 0.3397], ["H", 0.6667, 0.1667, 0.3397], ["H", 0.8333, 0.5, 0.3397], ["H", 0.0, 0.8333, 0.3397], ["H", 0.0, 0.3333, 0.3397], ["Si", 0.9967, 0.5013, 0.9988], ["Si", 0.1658, 0.8307, 0.0095], ["Si", 0.0054, 0.0012, 0.9978], ["Si", 0.1681, 0.3364, 0.9977], ["Si", 0.3385, 0.666, 0.0014], ["Si", 0.3347, 0.1706, 1.0], ["Si", 0.5019, 0.5006, 0.9986], ["Si", 0.6708, 0.8354, 0.9984], ["Si", 0.497, 0.9952, 0.998], ["Si", 0.6667, 0.3343, 0.0009], ["Si", 0.8296, 0.6646, 0.9998], ["Si", 0.8337, 0.166, 0.9965], ["C", 0.1677, 0.6643, 0.0142], ["C", 0.3331, 0.0008, 0.0137], ["C", 0.1673, 0.169, 0.0125], ["C", 0.3342, 0.4979, 0.0136], ["C", 0.503, 0.8343, 0.0135], ["C", 0.5007, 0.3339, 0.0138], ["C", 0.6666, 0.6676, 0.0132], ["C", 0.8383, 0.0018, 0.012], ["C", 0.6656, 0.1646, 0.0124], ["C", 0.833, 0.501, 0.0141], ["C", 0.9984, 0.8322, 0.0135], ["C", 0.0, 0.3345, 0.0117], ["Si", 0.1666, 0.6651, 0.0558], ["Si", 0.3343, 0.001, 0.0555], ["Si", 0.1663, 0.168, 0.0539], ["Si", 0.3338, 0.499, 0.0543], ["Si", 0.5017, 0.834, 0.0543], ["Si", 0.4999, 0.3339, 0.0545], ["Si", 0.6659, 0.6663, 0.0541], ["Si", 0.8346, 0.0011, 0.0535], ["Si", 0.6669, 0.1657, 0.0538], ["Si", 0.8327, 0.4995, 0.0547], ["Si", 0.9985, 0.8332, 0.0555], ["Si", 0.9994, 0.3328, 0.0535], ["C", 0.1667, 0.5, 0.0683], ["C", 0.3333, 0.8333, 0.0683], ["C", 0.1667, 1.0, 0.0683], ["C", 0.3333, 0.3333, 0.0683], ["C", 0.5, 0.6667, 0.0683], ["C", 0.5, 0.1667, 0.0683], ["C", 0.6667, 0.5, 0.0683], ["C", 0.8333, 0.8333, 0.0683], ["C", 0.6667, 1.0, 0.0683], ["C", 0.8333, 0.3333, 0.0683], ["C", 0.0, 0.6667, 0.0683], ["C", 0.0, 0.1667, 0.0683], ["Si", 0.1667, 0.5, 0.1094], ["Si", 0.3333, 0.8333, 0.1094], ["Si", 0.1667, 1.0, 0.1094], ["Si", 0.3333, 0.3333, 0.1094], ["Si", 0.5, 0.6667, 0.1094], ["Si", 0.5, 0.1667, 0.1094], ["Si", 0.6667, 0.5, 0.1094], ["Si", 0.8333, 0.8333, 0.1094], ["Si", 0.6667, 1.0, 0.1094], ["Si", 0.8333, 0.3333, 0.1094], ["Si", 0.0, 0.6667, 0.1094], ["Si", 0.0, 0.1667, 0.1094], ["C", 0.1667, 0.6667, 0.1232], ["C", 0.3333, 0.0, 0.1232], ["C", 0.1667, 0.1667, 0.1232], ["C", 0.3333, 0.5, 0.1232], ["C", 0.5, 0.8333, 0.1232], ["C", 0.5, 0.3333, 0.1232], ["C", 0.6667, 0.6667, 0.1232], ["C", 0.8333, 0.0, 0.1232], ["C", 0.6667, 0.1667, 0.1232], ["C", 0.8333, 0.5, 0.1232], ["C", 0.0, 0.8333, 0.1232], ["C", 0.0, 0.3333, 0.1232], ["Si", 0.1667, 0.6667, 0.1642], ["Si", 0.3333, 0.0, 0.1642], ["Si", 0.1667, 0.1667, 0.1642], ["Si", 0.3333, 0.5, 0.1642], ["Si", 0.5, 0.8333, 0.1642], ["Si", 0.5, 0.3333, 0.1642], ["Si", 0.6667, 0.6667, 0.1642], ["Si", 0.8333, 0.0, 0.1642], ["Si", 0.6667, 0.1667, 0.1642], ["Si", 0.8333, 0.5, 0.1642], ["Si", 0.0, 0.8333, 0.1642], ["Si", 0.0, 0.3333, 0.1642], ["C", 1.0, 0.5, 0.1777], ["C", 0.1667, 0.8333, 0.1777], ["C", 0.0, 0.0, 0.1777], ["C", 0.1667, 0.3333, 0.1777], ["C", 0.3333, 0.6667, 0.1777], ["C", 0.3333, 0.1667, 0.1777], ["C", 0.5, 0.5, 0.1777], ["C", 0.6667, 0.8333, 0.1777], ["C", 0.5, 1.0, 0.1777], ["C", 0.6667, 0.3333, 0.1777], ["C", 0.8333, 0.6667, 0.1777], ["C", 0.8333, 0.1667, 0.1777], ["Si", 1.0, 0.5, 0.2189], ["Si", 0.1667, 0.8333, 0.2189], ["Si", 0.0, 0.0, 0.2189], ["Si", 0.1667, 0.3333, 0.2189], ["Si", 0.3333, 0.6667, 0.2189], ["Si", 0.3333, 0.1667, 0.2189], ["Si", 0.5, 0.5, 0.2189], ["Si", 0.6667, 0.8333, 0.2189], ["Si", 0.5, 1.0, 0.2189], ["Si", 0.6667, 0.3333, 0.2189], ["Si", 0.8333, 0.6667, 0.2189], ["Si", 0.8333, 0.1667, 0.2189], ["C", 0.1667, 0.6667, 0.2326], ["C", 0.3333, 0.0, 0.2326], ["C", 0.1667, 0.1667, 0.2326], ["C", 0.3333, 0.5, 0.2326], ["C", 0.5, 0.8333, 0.2326], ["C", 0.5, 0.3333, 0.2326], ["C", 0.6667, 0.6667, 0.2326], ["C", 0.8333, 0.0, 0.2326], ["C", 0.6667, 0.1667, 0.2326], ["C", 0.8333, 0.5, 0.2326], ["C", 0.0, 0.8333, 0.2326], ["C", 0.0, 0.3333, 0.2326], ["H", 0.1667, 0.6667, 0.2559], ["H", 0.3333, 0.0, 0.2559], ["H", 0.1667, 0.1667, 0.2559], ["H", 0.3333, 0.5, 0.2559], ["H", 0.5, 0.8333, 0.2559], ["H", 0.5, 0.3333, 0.2559], ["H", 0.6667, 0.6667, 0.2559], ["H", 0.8333, 0.0, 0.2559], ["H", 0.6667, 0.1667, 0.2559], ["H", 0.8333, 0.5, 0.2559], ["H", 0.0, 0.8333, 0.2559], ["H", 0.0, 0.3333, 0.2559], ["O", 0.0758, 0.8822, 0.8464], ["Pr", 0.2416, 0.4496, 0.8684], ["Pr", 0.2028, 0.9723, 0.7921], ["O", 0.3352, 0.1647, 0.9646], ["O", 0.0774, 0.0951, 0.6938], ["O", 0.6649, 0.8143, 0.6331], ["Pr", 0.2635, 0.3365, 0.7811], ["O", 0.411, 0.3503, 0.7396], ["O", 0.697, 0.3332, 0.9102], ["Zr", 0.8387, 0.5237, 0.9375], ["N", 0.0615, 0.1723, 0.8826], ["O", 0.9824, 0.4948, 0.6343], ["O", 0.8163, 0.1516, 0.7145], ["O", 0.595, 0.6568, 0.8476], ["Pr", 0.6212, 0.896, 0.8564], ["O", 0.0238, 0.99, 0.9626], ["O", 0.8756, 0.7689, 0.6899], ["Zr", 0.4106, 0.5295, 0.7203], ["Zr", 0.9027, 0.7297, 0.7332], ["N", 0.3928, 0.6132, 0.7587], ["Pr", 0.2779, 0.6499, 0.8074], ["O", 0.1454, 0.1481, 0.8177], ["Pr", 0.9065, 0.5287, 0.8003], ["Zr", 0.5806, 0.1316, 0.8036], ["N", 0.7553, 0.5906, 0.7665], ["O", 0.6742, 0.3428, 0.965], ["N", 0.7541, 0.5048, 0.8428], ["O", 0.139, 0.7338, 0.784], ["Pr", 0.9643, 0.3665, 0.741], ["Zr", 0.6512, 0.1585, 0.9412], ["O", 0.5045, 0.8913, 0.7138], ["O", 0.6804, 0.4899, 0.6808], ["O", 0.0726, 0.4339, 0.7875], ["O", 0.9277, 0.6447, 0.9017], ["O", 0.7997, 0.9026, 0.8233], ["O", 0.0723, 0.5457, 0.8416], ["N", 0.7354, 0.2853, 0.7666], ["O", 0.333, 0.6597, 0.9665], ["N", 0.3383, 0.3298, 0.6803], ["O", 0.6099, 0.033, 0.9039], ["Pr", 0.2965, 0.0936, 0.7147], ["Pr", 0.174, 0.7583, 0.8742], ["O", 0.0603, 0.4558, 0.8998], ["Pr", 0.4965, 0.1469, 0.8744], ["O", 0.5323, 0.159, 0.6808], ["Pr", 0.9114, 0.1361, 0.8079], ["Zr", 0.155, 0.1632, 0.654], ["O", 0.2547, 0.8689, 0.691], ["O", 0.8327, 0.6655, 0.9644], ["Zr", 0.178, 0.1046, 0.8619], ["Zr", 0.5336, 0.4484, 0.8367], ["N", 0.9994, 0.5215, 0.9617], ["Pr", 0.0337, 0.7016, 0.6655], ["Pr", 0.4693, 0.9171, 0.6661], ["N", 0.5095, 0.5045, 0.6344], ["Zr", 0.699, 0.6806, 0.6614], ["N", 0.2664, 0.0184, 0.8972], ["Pr", 0.2263, 0.9276, 0.9428], ["Pr", 0.8322, 0.7434, 0.8634], ["O", 0.7305, 0.8506, 0.8968], ["Pr", 0.8053, 0.2847, 0.6639], ["Zr", 0.514, 0.3305, 0.6604], ["Pr", 0.65, 0.7559, 0.7817], ["O", 0.3409, 0.6775, 0.6334], ["O", 0.6765, 0.8405, 0.9633], ["N", 0.7239, 0.1716, 0.8374], ["O", 0.0049, 0.9967, 0.6307], ["O", 0.1742, 0.3471, 0.9614], ["N", 0.3946, 0.3094, 0.8692], ["N", 0.4198, 0.0558, 0.7558], ["Pr", 0.5053, 0.7884, 0.929], ["O", 0.0047, 0.6111, 0.7202], ["O", 0.3986, 0.0165, 0.8292], ["Zr", 0.6112, 0.0555, 0.7425], ["O", 0.3529, 0.4827, 0.821], ["O", 0.5031, 0.495, 0.9635], ["N", 0.0745, 0.9275, 0.7439], ["O", 0.7769, 0.8439, 0.7403], ["Zr", 0.9418, 0.0391, 0.7279], ["Zr", 0.1665, 0.5258, 0.9369], ["N", 0.8243, 0.1628, 0.959], ["N", 0.6231, 0.9765, 0.7825], ["O", 0.6576, 0.3247, 0.6295], ["O", 0.3465, 0.5322, 0.9134], ["N", 0.5003, 0.3114, 0.7995], ["N", 0.1598, 0.3358, 0.6344], ["O", 0.369, 0.7356, 0.8569], ["O", 0.2505, 0.7392, 0.921], ["O", 0.3321, 0.1678, 0.6312], ["Pr", 0.2624, 0.7524, 0.7339], ["O", 0.2412, 0.5302, 0.7009], ["Zr", 0.3322, 0.5017, 0.6574], ["Zr", 0.5977, 0.3734, 0.7612], ["Pr", 0.859, 0.3862, 0.869], ["N", 0.0226, 0.185, 0.7591], ["O", 0.5249, 0.6568, 0.6856], ["O", 0.8423, 0.674, 0.6311], ["Pr", 0.9022, 0.0395, 0.9258], ["Pr", 0.3638, 0.334, 0.9296], ["N", 0.4756, 0.9879, 0.961], ["O", 0.1929, 0.8468, 0.6311], ["N", 0.7575, 0.1163, 0.6332]]}, "definitions": "The barrier for holes is the channel's valence edge less the insulator's, and that for electrons is the insulator's conduction edge less the channel's. By our own rule, the glass's valence edge passes over one filled level for every 20 anions, which in oxides usually puts it 0.2 to 0.7 eV under the highest, and with nitrogen can put it further. Its conduction edge passes over up to as many empty levels that are spread over fewer than ten atoms.", "run_times": ["r²SCAN and HSE06 on the channel's crystal in our DFT code (8 atoms): 8 s on 16 vCPUs (Intel Xeon).", "melt, quench and vibrations of the glass with PET-MAD, 6 runs (99 atoms): 1,447 to 1,537 s each on 4 vCPUs (AMD EPYC).", "r²SCAN relaxation of the glass in our DFT code, 6 runs (99 atoms): 322 to 1,583 s each on 16 vCPUs (Intel Xeon).", "levels of the glass in our DFT code, once with HSE06 and twice with dielectric-dependent PBE0, 6 runs (99 atoms): 261 to 982 s each on 16 vCPUs (AMD EPYC, Intel Xeon).", "melt and quench of the insulator on the channel with PET-MAD, 10 runs (270 atoms): 1,087 to 1,876 s each on 16 vCPUs (AMD EPYC).", "r²SCAN relaxation of the stack in our DFT code, 10 runs (366 atoms): 332 to 1,128 s each on 16 vCPUs (AMD EPYC, Intel Xeon)."]}